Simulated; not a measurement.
{"material": "amorphous SiO₂/largely crystalline HfO₂ with an oxide layer of 50% Mg and 50% Sc", "family": "dipole layers between amorphous silica and largely crystalline hafnia", "design": {"dopant": "Sc", "codopant": "Mg", "share": 50}, "added_cations_1e14_per_cm2": {"Mg": 3.63, "Sc": 3.63}, "method": "Learned potentials made this structure. NEP89 quenched the two films, and PET-MAD relaxed them, and then, with every mass set to 25 u, melted the middle of the stack at 5000 K, held it at 3200 K for 4.5 ps, cooled it to 1400 K in 9 ps and then to 100 K, and relaxed it. r²SCAN at 500 eV (PAW, Γ point, dipole correction) then relaxed it for up to 12 steps, towards 0.12 eV/Å. Atoms tagged 0 stayed where the potentials put them, and those tagged 2 moved as one body. The undoped stacks' and crystalline oxides' values were calculated beforehand in the DFT code, with the same PAW files. A threshold shift is the vacuum step of a blank, which is the same stack with a layer of HfO₂, less this stack's.", "check_against_measurements": "This method missed its check: for six elements, differences between mean shifts were 0.32 V off, where 0.25 was allowed and predicting no change gives 0.44. That supports a large change's direction, and not its size. The other quantities are unchecked. Measured with Sc alone, in other stacks: −0.05 V for a whole film of its oxide, with fixed charge taken out (Adachi et al., ECS Transactions 11(4), 157, 2007).", "limits": "There is no silicon channel, gate metal or fixed charge, and the layer was put at the interface by hand. The potentials have no explicit long-range electrostatics. PET-MAD's energies favour large dipoles more than r²SCAN's do, so it probably exaggerates differences between layers. The slab's free faces can set its gap. The melt's height is fixed by an assumed volume for each oxide, which the added thickness mostly repeats.", "note": "This is one small glass. Its step scatters from glass to glass by 0.6 to 1.2 V, depending on the layer, so only the mean of many is a prediction. A state's shares are as the DFT code divides it among the atoms, and another division would give other shares.", "zero_of_the_shifts": "The blank only adds HfO₂ to HfO₂, which should shift nothing, yet its vacuum step lies 0.26 ± 0.05 V from that of the stack with no layer, for an unknown cause. So the zero of these shifts is unsure by about that much, and those from the blank were mostly more negative than the measured ones.", "threshold_shift_of_all_cells_V": {"mean": -0.277, "standard_error": 0.072, "cells": 128, "mean_from_the_stack_with_no_layer": -0.012}, "r2SCAN": {"vacuum_step_hafnia_less_silica_eV": -0.831, "slab_gap_eV": 4.166, "highest_filled_state_shares": {"Si": 0.01, "O": 0.95, "Hf": 0.02, "Mg": 0.01, "Sc": 0.01}, "lowest_empty_state_shares": {"Si": 0.0, "O": 0.39, "Hf": 0.56, "Mg": 0.0, "Sc": 0.05}, "threshold_shift_V": -0.785, "largest_force_left_eV_per_angstrom": 0.754, "dopants": {"Mg": {"effective_coordination_number": 4.65, "oxygen_bond_angstrom": 2.044, "share_of_its_oxygens_on_Si": 0.69, "share_of_its_oxygens_on_Hf": 0.5}, "Sc": {"effective_coordination_number": 4.66, "oxygen_bond_angstrom": 2.049, "share_of_its_oxygens_on_Si": 0.38, "share_of_its_oxygens_on_Hf": 0.69}}, "Si_O_Si_bridges": 42, "oxygens_on_one_Si": 12, "O_O_bonds": 0}, "structure_from_the_learned_potentials": {"cell_angstrom": [10.5, 10.5, 28.0], "elements": "Si O Si O O O O O O Si O O O O Si Si O Si O Si O O O O Si O Si Si O O Si O O Si Si Si O O O Si O Si O O O Si Si Si Si O O O O O O O O O O O Si Si O O Si O O Si O O O O Hf O O O O O O O O O O O Hf Hf Hf O Hf O O O O O Hf Hf O O Hf O Hf O O O Hf O O O O Hf Hf O O Hf O O O O Hf Hf O O Hf Hf O O Hf O O Hf O O O Hf Hf O O O Hf O Hf O Hf O O O O Mg O O Sc Sc Mg O O O O Sc O Mg Sc Mg", "tags": "111010101100101011100001100001100000100110101101111001101110001000011100111121222112111212221112212122221211222122212111211211122111122112212222111111111111111111", "positions_angstrom": [[6.354, 9.838, 10.661], [0.018, 0.927, 10.338], [3.686, 5.76, 12.621], [9.895, 1.526, 6.101], [6.221, 2.788, 12.438], [2.95, 8.216, 5.378], [3.848, 7.238, 11.82], [3.954, 6.67, 8.803], [5.917, 0.906, 10.643], [9.89, 0.929, 11.869], [7.539, 0.433, 5.332], [5.524, 9.154, 5.303], [9.908, 5.831, 10.968], [8.316, 4.594, 7.744], [8.408, 7.117, 13.938], [4.426, 3.384, 8.626], [3.399, 2.471, 12.626], [7.249, 4.339, 8.965], [1.95, 2.593, 10.346], [0.412, 2.685, 6.643], [1.203, 8.597, 7.29], [1.874, 0.763, 8.268], [1.94, 2.366, 6.227], [7.429, 5.57, 10.059], [8.355, 5.716, 11.39], [10.326, 4.081, 6.078], [7.068, 9.426, 5.774], [8.041, 10.284, 8.373], [0.317, 2.795, 8.272], [2.928, 8.834, 10.023], [2.703, 8.372, 11.575], [9.375, 7.399, 7.324], [2.1, 6.208, 6.873], [9.219, 7.242, 5.706], [4.06, 9.236, 6.033], [2.875, 1.327, 7.078], [9.827, 10.016, 12.693], [3.12, 4.274, 8.298], [8.546, 5.795, 5.381], [6.939, 2.101, 11.177], [5.46, 8.711, 9.9], [1.636, 7.568, 6.1], [7.903, 7.036, 12.297], [5.764, 4.244, 8.273], [7.439, 3.03, 9.936], [3.179, 3.188, 11.22], [8.265, 1.59, 6.209], [4.149, 8.277, 9.051], [0.515, 6.825, 10.399], [4.461, 3.077, 10.208], [7.78, 9.878, 9.884], [0.289, 7.352, 5.174], [3.415, 0.221, 6.034], [0.04, 2.086, 12.787], [2.817, 5.856, 13.94], [9.588, 9.929, 8.037], [8.319, 4.523, 12.466], [2.576, 9.37, 12.805], [6.468, 9.359, 12.169], [7.849, 1.303, 7.788], [10.303, 8.498, 8.087], [2.657, 5.803, 8.347], [1.481, 6.014, 9.425], [7.112, 9.356, 7.406], [8.732, 4.411, 6.2], [4.313, 8.902, 7.584], [8.168, 8.371, 5.172], [1.024, 1.743, 9.328], [0.465, 2.878, 18.312], [10.372, 8.068, 9.625], [4.19, 2.051, 7.724], [7.878, 3.098, 5.707], [2.45, 2.032, 18.296], [2.985, 4.78, 11.525], [6.709, 0.867, 14.469], [5.479, 6.201, 16.75], [0.801, 4.171, 22.827], [3.458, 0.813, 14.59], [4.303, 4.171, 22.827], [0.802, 9.42, 22.828], [9.554, 1.762, 20.818], [4.252, 0.434, 19.231], [1.747, 8.176, 15.07], [7.803, 9.419, 22.827], [5.768, 9.847, 18.242], [2.602, 9.516, 18.732], [4.437, 4.244, 16.788], [4.304, 9.42, 22.827], [6.059, 6.685, 18.693], [6.053, 9.737, 21.008], [6.051, 1.764, 20.818], [9.554, 9.736, 21.007], [4.907, 9.309, 16.411], [0.993, 4.115, 14.566], [7.397, 1.93, 15.947], [2.552, 8.269, 22.398], [4.299, 6.98, 22.765], [1.704, 8.011, 18.025], [9.554, 3.02, 22.4], [8.164, 3.367, 14.798], [4.303, 5.605, 21.297], [7.805, 4.17, 22.828], [7.805, 6.978, 22.768], [4.304, 1.73, 22.774], [9.694, 4.719, 18.36], [2.552, 4.489, 21.009], [10.0, 6.921, 14.027], [10.246, 5.499, 16.676], [9.554, 4.484, 21.005], [6.053, 3.019, 22.401], [9.554, 8.269, 22.399], [2.564, 0.32, 17.253], [0.803, 6.978, 22.771], [4.304, 0.358, 21.302], [2.547, 7.015, 20.814], [4.392, 5.63, 19.141], [0.804, 1.729, 22.773], [4.79, 3.506, 14.872], [6.183, 7.797, 15.718], [1.311, 6.047, 15.4], [2.555, 1.767, 20.819], [6.028, 1.129, 17.303], [9.548, 1.383, 18.592], [2.553, 3.021, 22.402], [4.889, 8.147, 14.221], [2.739, 5.615, 16.752], [3.396, 9.371, 14.922], [6.054, 4.487, 21.009], [6.054, 7.013, 20.816], [6.284, 2.451, 18.783], [7.804, 5.691, 19.072], [0.906, 0.382, 19.186], [8.329, 3.036, 18.655], [7.804, 0.355, 21.3], [0.802, 5.606, 21.298], [6.932, 8.257, 17.67], [6.374, 3.594, 17.068], [7.803, 1.728, 22.77], [0.804, 0.357, 21.301], [4.448, 8.369, 18.857], [7.805, 5.604, 21.298], [9.556, 7.012, 20.816], [6.053, 8.27, 22.397], [2.554, 9.741, 21.01], [0.792, 5.494, 19.226], [7.317, 6.157, 14.684], [7.856, 8.538, 14.541], [5.766, 7.555, 12.517], [2.773, 2.966, 16.549], [8.995, 1.083, 16.713], [2.499, 6.378, 18.638], [9.787, 3.643, 13.687], [0.606, 8.612, 13.434], [8.254, 1.289, 11.785], [7.597, 0.506, 19.18], [1.265, 7.542, 11.67], [5.292, 5.572, 12.807], [2.638, 2.732, 14.554], [4.288, 3.052, 18.55], [5.032, 1.655, 13.628], [6.554, 4.325, 13.795], [7.822, 10.166, 13.371]]}, "structure_after_r2SCAN": {"cell_angstrom": [10.5, 10.5, 28.0], "elements": "Si O Si O O O O O O Si O O O O Si Si O Si O Si O O O O Si O Si Si O O Si O O Si Si Si O O O Si O Si O O O Si Si Si Si O O O O O O O O O O O Si Si O O Si O O Si O O O O Hf O O O O O O O O O O O Hf Hf Hf O Hf O O O O O Hf Hf O O Hf O Hf O O O Hf O O O O Hf Hf O O Hf O O O O Hf Hf O O Hf Hf O O Hf O O Hf O O O Hf Hf O O O Hf O Hf O Hf O O O O Mg O O Sc Sc Mg O O O O Sc O Mg Sc Mg", "tags": "111010101100101011100001100001100000100110101101111001101110001000011100111121222112111212221112212122221211222122212111211211122111122112212222111111111111111111", "positions_angstrom": [[6.384, 9.814, 10.651], [0.065, 0.893, 10.36], [3.706, 5.724, 12.571], [9.895, 1.526, 6.101], [6.225, 2.741, 12.39], [2.95, 8.216, 5.378], [3.832, 7.204, 11.756], [3.954, 6.67, 8.803], [6.0, 0.887, 10.614], [9.927, 0.817, 11.879], [7.539, 0.433, 5.332], [5.524, 9.154, 5.303], [9.87, 5.762, 10.874], [8.316, 4.594, 7.744], [8.412, 7.001, 13.888], [4.426, 3.384, 8.626], [3.327, 2.41, 12.544], [7.247, 4.324, 8.956], [1.918, 2.628, 10.31], [0.412, 2.685, 6.643], [1.203, 8.597, 7.29], [1.874, 0.763, 8.268], [1.94, 2.366, 6.227], [7.379, 5.551, 10.047], [8.339, 5.646, 11.355], [10.326, 4.081, 6.078], [7.068, 9.426, 5.774], [8.041, 10.284, 8.373], [0.317, 2.795, 8.272], [2.894, 8.81, 9.991], [2.658, 8.312, 11.534], [9.375, 7.399, 7.324], [2.1, 6.208, 6.873], [9.219, 7.242, 5.706], [4.06, 9.236, 6.033], [2.875, 1.327, 7.078], [9.778, 9.899, 12.645], [3.12, 4.274, 8.298], [8.546, 5.795, 5.381], [7.001, 2.091, 11.163], [5.449, 8.714, 9.896], [1.636, 7.568, 6.1], [7.9, 6.959, 12.257], [5.764, 4.244, 8.273], [7.478, 3.014, 9.906], [3.171, 3.178, 11.162], [8.265, 1.59, 6.209], [4.137, 8.275, 9.049], [0.485, 6.769, 10.361], [4.465, 3.017, 10.187], [7.81, 9.833, 9.876], [0.289, 7.352, 5.174], [3.415, 0.221, 6.034], [0.163, 1.862, 12.904], [2.808, 5.794, 13.86], [9.588, 9.929, 8.037], [8.324, 4.43, 12.403], [2.461, 9.32, 12.736], [6.505, 9.316, 12.144], [7.849, 1.303, 7.788], [10.303, 8.498, 8.087], [2.657, 5.803, 8.347], [1.457, 5.976, 9.387], [7.112, 9.356, 7.406], [8.732, 4.411, 6.2], [4.313, 8.902, 7.584], [8.168, 8.371, 5.172], [1.021, 1.736, 9.32], [0.414, 2.343, 17.988], [10.376, 8.052, 9.618], [4.19, 2.051, 7.724], [7.878, 3.098, 5.707], [2.365, 1.513, 17.876], [3.021, 4.765, 11.447], [6.635, 0.777, 14.422], [5.346, 5.905, 16.436], [0.782, 3.594, 22.511], [3.415, 0.656, 14.38], [4.284, 3.595, 22.511], [0.784, 8.844, 22.512], [9.536, 1.185, 20.502], [4.154, -0.101, 18.916], [1.742, 8.002, 14.959], [7.784, 8.842, 22.511], [5.858, 9.512, 18.134], [2.597, 8.982, 18.409], [4.247, 3.885, 16.509], [4.285, 8.843, 22.511], [5.999, 6.238, 18.37], [6.035, 9.16, 20.692], [6.032, 1.187, 20.502], [9.535, 9.16, 20.691], [5.0, 9.146, 16.308], [0.953, 4.025, 14.279], [7.371, 1.726, 15.932], [2.533, 7.693, 22.082], [4.281, 6.403, 22.449], [1.647, 7.48, 17.731], [9.535, 2.443, 22.084], [8.139, 3.198, 14.79], [4.284, 5.028, 20.981], [7.786, 3.594, 22.512], [7.786, 6.402, 22.452], [4.286, 1.153, 22.458], [9.685, 4.177, 18.048], [2.534, 3.912, 20.693], [10.001, 6.818, 13.96], [10.179, 5.075, 16.425], [9.535, 3.907, 20.689], [6.034, 2.443, 22.085], [9.535, 7.692, 22.083], [2.55, -0.266, 16.822], [0.784, 6.401, 22.456], [4.286, -0.219, 20.986], [2.528, 6.439, 20.498], [4.402, 5.042, 18.818], [0.785, 1.152, 22.457], [4.916, 3.352, 14.703], [6.116, 7.557, 15.559], [1.274, 5.899, 15.238], [2.536, 1.19, 20.503], [6.121, 0.903, 17.381], [9.489, 0.792, 18.274], [2.534, 2.445, 22.086], [4.843, 8.035, 14.114], [2.65, 5.19, 16.52], [3.361, 9.281, 14.92], [6.036, 3.911, 20.693], [6.035, 6.436, 20.5], [6.128, 2.454, 18.629], [7.693, 5.067, 18.804], [0.919, -0.156, 18.831], [8.266, 2.473, 18.25], [7.786, -0.222, 20.984], [0.784, 5.03, 20.982], [6.906, 7.834, 17.5], [6.236, 3.406, 16.927], [7.784, 1.152, 22.454], [0.786, -0.22, 20.985], [4.41, 7.834, 18.602], [7.786, 5.027, 20.982], [9.538, 6.436, 20.5], [6.034, 7.693, 22.081], [2.535, 9.164, 20.694], [0.786, 4.941, 18.92], [7.381, 5.992, 14.626], [7.816, 8.393, 14.493], [5.757, 7.52, 12.421], [2.615, 2.52, 16.171], [8.966, 0.643, 16.367], [2.483, 5.887, 18.402], [9.687, 3.511, 13.644], [0.598, 8.498, 13.387], [8.36, 1.371, 11.809], [7.787, -0.267, 18.904], [1.252, 7.429, 11.637], [5.311, 5.536, 12.756], [2.187, 2.313, 14.164], [4.098, 2.576, 18.23], [4.978, 1.613, 13.559], [6.523, 4.221, 13.793], [7.803, 10.057, 13.428]]}, "run_times": ["melt and quench of 2 cells with the learned potential PET-MAD, 64 runs (162 atoms): 2,001 to 4,975 s each on 4 vCPUs (AMD EPYC, Intel Xeon).", "r²SCAN relaxation, 128 runs (162 atoms): 108 to 693 s each on 16 vCPUs (AMD EPYC, Intel Xeon).", "HSE06 single point, 4 runs (162 atoms): 415 to 692 s each on 16 vCPUs (AMD EPYC)."]}